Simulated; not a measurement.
{"formula": "Rb2LiAlCl6", "space_group": "Fm-3m", "property": "relaxed structure and formation energy", "method": {"name": "r²SCAN+rVV10", "program": "dft"}, "notes": ["A learned potential took the relaxation's first steps, and DFT finished it. No distortion of lower symmetry was looked for, except any that an order of spins or orbitals brings, so the crystal may be unstable against one.", "The hull is built from a list of measured and predicted phases of these elements, in the same method. Most of those were relaxed by a learned potential and then loosely by DFT, which in a few left the potential's cell as it was.", "The formation energy is relative to bcc Rb, bcc Li, fcc Al and Cl₂ molecules.", "Our list of phases has no other structure of this formula, so none was compared.", "The gap of a halide in r²SCAN+rVV10 is typically 25 to 35% too narrow, by our tests."], "values": {"formation_energy_eV_per_atom": -2.146, "energy_above_hull_meV_per_atom": 0, "cohesive_energy_eV_per_atom": 3.64, "band_gap_eV": 4.81, "gap_is_direct": true, "least_direct_gap_eV": 4.81, "density_g_per_cm3": 2.96, "volume_Å3_per_atom": 23.41, "magnetic_order": "none", "dimensions_of_bonding": 3, "is_polar": false, "nearest_neighbours_Å": {"Al–Cl": 2.33, "Li–Cl": 2.56, "Rb–Cl": 3.46}, "neighbours": {"Rb": "12 Cl at 3.46 Å [RbCl₁₂ cuboctahedron]", "Li": "6 Cl at 2.56 Å [LiCl₆ octahedron]", "Al": "6 Cl at 2.33 Å [AlCl₆ octahedron]", "Cl": "1 Al at 2.33 Å, 1 Li at 2.56 Å and 4 Rb at 3.46 Å"}, "lowest_mixture_of_other_formulas": [{"formula": "RbAlCl4", "space_group": "Pnma", "share_of_atoms": 0.6, "formation_energy_eV_per_atom": -2.105, "structure_is_from": "the Materials Project"}, {"formula": "RbLiCl2", "space_group": "Cmcm", "share_of_atoms": 0.4, "formation_energy_eV_per_atom": -2.208, "structure_is_from": "the Materials Project"}], "energy_above_that_mixture_meV_per_atom": 0}, "structure": {"cell": {"a": 9.783}, "sites": [["Rb", "8c", 0.25, 0.25, 0.25], ["Li", "4a", 0, 0, 0], ["Al", "4b", 0.5, 0.5, 0.5], ["Cl", "24e", 0.2616, 0, 0]], "relaxed_in": "r²SCAN+rVV10", "before_relaxation": {"source": "a calculated one from the Alexandria database", "space_group": "Fm-3m", "cell": {"a": 10.003}, "sites": [["Rb", "8c", 0.25, 0.25, 0.25], ["Li", "4a", 0, 0, 0], ["Al", "4b", 0.5, 0.5, 0.5], ["Cl", "24e", 0.2643, 0, 0]]}}, "notes_on_the_results": {"notes": ["Through its 6 Cl, Li shares corners with 6 Al. Through its 6 Cl, Al shares corners with 6 Li. That count leaves out Rb.", "No moments survive from a start with parallel spins.", "The band gap is direct, at Γ."], "on_the_method": {"known_error": "On compounds with a large volume per atom in our tests, it missed measured formation enthalpies by 0.06 eV per atom and volumes by 1.7% on average. Its competing phases and elements may have used any of our builds. Put on one zero, their energies agreed within 0.13 meV per atom in nine of ten, but about one magnetic run in fifty ended in another state."}}, "run_times": {"relaxation_and_ground_state": ["The learned potential PET-MAD, first guess at the structure, which DFT may not use (10 atoms): 14 s on 4 vCPUs (Intel Xeon).", "r²SCAN+rVV10 single point, 2 runs (10 atoms): 5 s (6×6×6 k-mesh) and 8 s (4×4×4 k-mesh, spin-polarised) on 4 vCPUs (AMD EPYC).", "r²SCAN+rVV10 relaxation (10 atoms, 4×4×4 k-mesh, 5 steps): 8 s on 4 vCPUs (AMD EPYC).", "r²SCAN+rVV10 single point with band energies, 2 runs (10 atoms, 4×4×4 k-mesh): 5 s (bands at 2 k-points) and 7 s (bands at 20 k-points) on 4 vCPUs (AMD EPYC).", "Together these used 3.1 vCPU-minutes."]}}